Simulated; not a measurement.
{"formula": "KNaMn2Cl6", "space_group": "C2/c", "property": "magnetic ground state among collinear orders", "method": {"name": "r²SCAN+U+rVV10 (U = 1.7 eV on Mn)", "program": "dft", "known_error": "On oxides and halides with a U in our tests, it told rightly whether a magnet has a net moment or is an antiferromagnet in 158 of 184, missed measured ordered moments by 0.3 μB on average, and gave an order to 10 of 11 that really have none. Its competing phases and elements may have used any of our builds. Put on one zero, their energies agreed within 0.13 meV per atom in nine of ten, but about one magnetic run in fifty ended in another state."}, "notes": ["The moments are spins alone, and a site's is that within a sphere whose radius is about 0.4 of its atom's shortest bond.", "A label such as Cl1 counts that element's sites, in the structure's order.", "In our tests on five chlorides and bromides, the gap in r²SCAN with a U was up to 1.5 eV too narrow."], "caution": "Some of these results are doubtful; see the notes after them.", "structure": {"cell": {"a": 12.883, "b": 12.67, "c": 6.942, "beta": 98.13}, "sites": [["K", "4e", 0, 0.0929, 0.25], ["Na", "4e", 0, 0.7251, 0.25], ["Mn", "8f", 0.1908, 0.4129, 0.2898], ["Cl", "8f", 0.1197, 0.2722, 0.1031], ["Cl", "8f", 0.1255, 0.1023, 0.6562], ["Cl", "8f", 0.1358, 0.4269, 0.6103]], "relaxed_in": "r²SCAN+U+rVV10 (U = 1.7 eV on Mn)", "starting_structure": "a calculated one from the Alexandria database"}, "values": {"magnetic_order": "antiferromagnetic", "kind_of_order_is_decided_in_this_method": true, "net_moment_μB_per_formula_unit": 0.0, "site_moments_μB": {"Mn": [4.3, -4.3], "Cl1": [0.04, -0.04], "Cl2": [0.03, -0.03]}, "list_of_orders": [{"order": "the ground state's order (spins opposed in all of the Mn–Mn pairs at 4.11 Å, all at 4.87 Å and none at 5.16 Å)", "energy_meV_per_magnetic_atom": -15.1}, {"order": "spins opposed in all of the Mn–Mn pairs at 4.11 Å, all at 4.87 Å and all at 5.16 Å", "energy_meV_per_magnetic_atom": -15.1}, {"order": "spins opposed in all of the Mn–Mn pairs at 4.11 Å, none at 4.87 Å and all at 5.16 Å", "energy_meV_per_magnetic_atom": -15.0}, {"order": "spins opposed in all of the Mn–Mn pairs at 4.11 Å, none at 4.87 Å and none at 5.16 Å", "energy_meV_per_magnetic_atom": -14.9}, {"order": "parallel spins", "energy_meV_per_magnetic_atom": 0}]}, "ground_state": {"method": "r²SCAN+U+rVV10", "program": "dft", "energy_above_hull_meV_per_atom": 87}, "notes_on_the_results": {"notes": ["By their coarse meshes of k-points, the list's energies can be several meV off.", "Spins are opposed in all of the Mn–Mn pairs at 4.11 Å and in all at 4.87 Å. The spins form (110) layers 1.6 to 4.0 Å apart, two up and two down.", "This is the lowest state found from ten collinear starts. The list's distances and energies, per Mn, are from rougher runs with fewer k-points, on the structure relaxed from parallel spins. With the full k-points, and relaxed only where that promised a gain, this state lies 15.1 meV per Mn below parallel spins. Relaxing this order promised next to no gain, so its structure is the one to which the parallel start relaxed. The list leaves out further states, from −7.6 up."]}}